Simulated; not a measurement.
{"formula": "SrWO4", "space_group": "P4/nbm", "property": "point defect", "of": {"defect": "Sr on W's site"}, "method": {"name": "r²SCAN supercell at one k-point, searched from several starting structures in PBEsol, corrected for its size, and set against HSE06's band edges", "program": "VASP 6.6.1, with our DFT code for the band edges and the permittivity, and pydefect 0.10.1 for the correction"}, "notes": ["Charges from +4 to −4 were calculated, in a supercell of 48 atoms whose images lie 9.7 Å apart. There, at one mean-value k-point, away from Γ, VASP relaxed 36 defect structures with PBEsol, and then, with r²SCAN, the best at each charge that the defect held. A relaxation stops, often at its first step in the second functional, once it is predicted to gain under 4 meV more in the first or 8 meV in the second, and that gain is counted. One that runs out of steps may have up to 50 meV left. The size correction (after Kumagai and Oba) uses a static permittivity of 8.8 to 9.4 by axis.", "The band edges are HSE06's, by our DFT code, 5.3 eV apart. Aligned by the mean electrostatic potential, HSE06's valence-band top lies 0.72 eV below r²SCAN's, and its conduction-band bottom 0.39 eV above r²SCAN's, whose gap is 4.22 eV with the supercell's settings. These values leave out spin–orbit coupling, which narrows the ground state's gap by 0.03 eV. Unless it is said below, a deep level stays put while those edges move, so its depth changes by that edge's shift.", "Each charge's spin was chosen at a k-point that splits degenerate levels, and in PBEsol unless another came close there, so a higher one may be the true one. This Sr has no valence electron left to give once the defect's charge is −4, so at +4 the further holes are on the host's atoms. Only the nearest neighbours are listed, so longer bonds may be left out.", "The remaining notes are on the crystal's structure and ground state.", "In a wide-gap oxide of Ti, V, Nb, Ta, Mo or W, the gap in r²SCAN is typically 0 to 15% below the measured edge of absorption, by our tests."], "caution": "Some of these results are doubtful; see the notes after them.", "structure": {"origin_choice": 2, "cell": {"a": 5.864, "c": 5.079}, "sites": [["Sr", "2a", 0.25, 0.25, 0], ["W", "2d", 0.75, 0.25, 0.5], ["O", "8m", 0.0825, 0.9175, 0.2777]], "relaxed_in": "r²SCAN", "starting_structure": "a guess, made by putting other elements into another crystal's structure, and relaxing or resizing it with learned potentials"}, "values": {"stable_charges": null, "transition_levels": null}, "ground_state": {"method": "r²SCAN", "program": "our DFT code", "energy_above_hull_meV_per_atom": 46, "magnetic_order": "none"}, "notes_on_the_results": {"notes": ["The defect's levels aren't settled, since at a charge of +2 and −2 a run didn't finish or didn't settle.", "The study goes on without counting those runs of the defect, so none of the numbers below is settled. As the Fermi level rises through the gap, the defect's charge goes from +4 to +3, then +2, then −1, then −3, then −4. (+4/+3) lies 0.04 eV above the valence-band top and 5.30 eV below the conduction-band bottom. (+3/+2) lies 0.39 eV above the valence-band top and 4.95 eV below the conduction-band bottom. (+2/−1) isn't settled: at a charge of +1, a further electron may well be held like the one before it, but this method can't show by how much. The charge of +2 may not be stable at all, since the state at a charge of 0 may lie lower. The charge of −1 may not be stable at all, since the state at a charge of +1 may lie lower. (−1/−3) isn't settled: it comes out 2.38 eV above the valence-band top and 2.96 eV below the conduction-band bottom, but would move towards the trapped hole's level by as much as that one is too deep, divided by its change of charge. The crossing (−1/−4) doesn't depend on that, and lies 2.68 eV above the valence-band top. (−3/−4) lies 3.28 eV above the valence-band top and 2.06 eV below the conduction-band bottom: its hole traps itself on a pair of O that were 2.56 Å apart. That comes from the closed shell's own orbital, counted from the band edge, which avoids the self-interaction that spreads such a carrier. This level moves with that edge, so HSE06's shift is no part of its depth.", "At a charge of −4, it has 8 O at 2.41 to 2.79 Å, where W had 8 O at 1.79 to 2.98 Å. At a charge of −1, with one unpaired electron and 94% of the atoms' spin on two O, it has 6 O at 2.32 to 2.57 Å, where W had 4 O at 1.79 Å, and lies 0.4 Å off the site, and 2 O atoms have moved 1.0 to 1.2 Å off their sites, and two O have formed a bond of 1.35 Å. At a charge of +2, with two unpaired electrons and 90% of the atoms' spin on four O, it has 8 O at 2.34 to 2.72 Å, where W had 4 O at 1.79 Å, and 4 O atoms have moved 0.8 Å away from the defect's site, and two O have formed a bond of 1.51 Å. At a charge of +3, with one unpaired electron and 90% of the atoms' spin on two O, it has 8 O at 2.32 to 2.70 Å, where W had 4 O at 1.79 Å, and 4 O atoms have moved 0.8 to 1.0 Å off their sites, and two O have formed a bond of 1.51 Å. At a charge of +4, it has 8 O at 2.37 to 2.70 Å, where W had 4 O at 1.79 Å, and 4 O atoms have moved 0.9 Å off their sites, and two O have formed a bond of 1.51 Å. At a charge of −3 the defect has the trapped hole. It is shared by two O, which close from 2.56 to 2.23 Å and hold 57% and 33% of its orbital.", "Formation energy, not settled: 3.41 eV with the Fermi level in mid-gap (3.28 eV at the valence-band top and −6.65 eV at the conduction-band bottom), under the conditions of growth that favour the defect most, with chemical potentials, counted from the elements at 0 K, of −5.65 eV for Sr and −7.02 eV for W, in equilibrium with O₂ gas at 1000 K and 1 bar and solid Sr₇W₄O₁₉ from the Materials Project. Under the conditions that favour it least, it costs 5.81 eV more. Where the energy is below zero, the defect would form until it had moved the Fermi level.", "At a charge of −2 the defect can capture a hole from the valence-band top, which frees 2.80 eV. Its luminescence isn't settled, since its levels aren't, so these numbers are only for information. The atoms then move, by 2.8 amu^½ Å in mass-weighted distance, and give 1.02 eV to phonons, so the emission peaks at 1.78 eV. Of that relaxation, 0.43 eV is the correction for the cell's size, mostly for the ions' polarisation beyond it. The motion and its forces are only those within the cell. By the forces that set off that motion, the phonons' mean energy is 54 meV, and so the Huang–Rhys factor is 19. That makes the band 0.55 eV wide at half its height in the cold, and 0.63 eV at 300 K. The two states' parabolas cross 0.77 eV up, which is the classical barrier to capture without light. Any error in HSE06's gap passes into these energies. This capture is at the level (−1/−2), 2.80 eV above the valence-band top and 2.54 eV below the conduction-band bottom. That isn't among the levels above, since the state at a charge of −2 misses being stable by 0.42 eV where it comes nearest. In that state, it has 6 O at 2.34 to 2.60 Å, where W had 4 O at 1.79 Å, and lies 0.3 Å off the site, and 2 O atoms have moved 1.0 to 1.1 Å off their sites, and two O have formed a bond of 1.49 Å.", "At a charge of +4, +2 and −2 at least one starting structure didn't settle, or rearranged the whole cell, and is left out. That near the valence-band top, and at so high a charge, (+4/+3) may not lie in the gap at all, given the error of the correction for the cell's size.", "These further numbers aren't settled. States at a charge of +1 and 0 aren't counted, since this method can't put a further, loosely held hole on the same footing as the trapped first one. If they are counted, then by r²SCAN's own states, at +4, +3, +2, +1, 0, −1, −2, −3 and −4, without the trapped one, (+2/+1) lies 0.30 eV inside the valence band, (+3/+1) lies 0.04 eV above the valence-band top, the metastable (0/−1) lies 0.97 eV above the valence-band top and (+1/−1) lies 1.63 eV above the valence-band top.", "The remaining notes are on the crystal's structure and ground state.", "The crystal's relaxation began in space group P2/c with 12 atoms in the primitive cell, and ended within 0.03 Å of the higher symmetry of space group P4/nbm.", "The crystal lies 46 meV per atom above another structure of this formula, one from the Materials Project in space group I4_1/a."], "on_the_method": {"known_error": "This sort of defect wasn't checked systematically, but donors' levels deeper than 0.1 eV were 0.4 eV from measured ones on average, and anion vacancies' 0.6 eV; formation energies were 0.5 eV off for Schottky and Frenkel pairs, nearly all in halides, and a like calculation of neutral oxygen vacancies was 0.8 eV off."}}, "run_times": {"this_property": ["Our DFT code, r²SCAN single point (12 atoms, 48 k-points): 6 s on 4 vCPUs (AMD EPYC).", "Our DFT code, HSE06 single point with band energies (12 atoms, 36 k-points, bands at 1 k-point): 20 s on 16 vCPUs (AMD EPYC).", "Our DFT code, r²SCAN single point with band energies (12 atoms, 108 k-points, bands at 4 k-points): 7 s on 4 vCPUs (AMD EPYC).", "Our DFT code, r²SCAN DFPT Γ-point phonons, permittivity and Born charges with their ground state (12 atoms, 48 k-points, further k-points of its own for the field's response): 15 s on 16 vCPUs (AMD EPYC).", "pydefect, finite-size charge corrections, 47 runs: 2 to 3 s each on 4 vCPUs (AMD EPYC), summing to 1.8 min.", "Its runs, timed or not, include those on the perfect crystal, and any on an element, but not those behind its hull of competing phases."]}}